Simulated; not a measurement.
{"formula": "Ga2O3", "space_group": "C2/m", "property": "a dopant's or impurity's charge states, levels and formation energy", "of": {"defect": "Cr on Ga's site", "site": ["Ga", "4i", 0.3413, 0, 0.1856]}, "series": ["Guests on Ga's site in Ga2O3 (C2/m)", "Cr on Ga's site in different crystals"], "results": {"r²SCAN": {"method": {"name": "r²SCAN supercell at one k-point, searched from several starting structures in PBEsol, corrected for its size, and set against HSE06's band edges, with the energies of the states that are stable or nearly so from a larger supercell of 160 atoms", "program": "VASP 6.6.1 for the supercells and the alignment of the band edges, and our DFT code for the host's permittivities, gap in HSE06 and competing phases, with our own scripts for the search, the relaxations and the size correction", "known_error": "As it's run here, against 45 measured levels of 3d metals on a site (19 in Si or Ge), this method was 0.21 eV off on average, or 17% of the gap (101% at worst), and mostly too high, where guessing mid-gap is 24% off. Any that it didn't find in the gap (8) count as at its edge. That missed our pass mark, since it often mistook the change from one guest to another. As it's run here, 30 levels of 3d metals were 0.19 eV from measured ones on average, or 22% of their mean depth, and mostly too high. Any that it didn't find in the gap (1) count as at its edge. The tests of the method as it's run here weren't blind: the calculation, and our rules for which values count, were refined after results on those cases had been seen, though nothing was fitted to them. With earlier builds and no larger supercell, a blind test passed our mark on 28 levels of Ti to Cu, nearly all in tetrahedral semiconductors, whose depths were 0.18 eV from measured ones on average (21% of the mean depth), though both in gaps of over 3.5 eV were 0.8 eV too high. Formation energies were checked only for 8 interstitial 3d metals in Si, and were 0.43 eV (16%) from measured ones on average, and mostly too low.", "formation_energies": "They are VASP's, all raised by 0.02 eV, which is our DFT code's difference from it on single points at a charge of 0, each with its own elements. That is because VASP's PAW files here are lighter."}, "values": {"host_band_gap_in_HSE06_eV": 4.2, "stable_charges": [2, 1, 0], "further_charges_may_be_stable": true, "transition_levels": [{"charges": "+2/+1", "above_valence_band_eV": 0.59, "below_conduction_band_eV": 3.6}, {"charges": "+1/0", "above_valence_band_eV": 1.68, "below_conduction_band_eV": 2.51}], "formation_energy_with_fermi_level_at_valence_band_top_eV": {"+3": -2.14, "+2": -2.24, "+1": -1.65, "0": 0.04}, "formation_energy_with_fermi_level_in_mid_gap_eV": 0.04, "growth_for_these_energies": {"favours_the_defect": "most", "chemical_potentials_from_elements_at_0_K_eV": {"Cr": -1.09, "Ga": -0.17}, "in_equilibrium_with": ["solid Cr₂O₃ from the Materials Project"]}, "unpaired_electrons": {"+2": 1, "+1": 2, "0": 3}, "capture_of_a_carrier": {"charge_before": 1, "captures": "electron", "zero_phonon_line_eV": 2.51, "relaxation_energy_eV": 0.83, "mean_phonon_energy_meV": 82, "huang_rhys_factor": 10.1, "classical_barrier_to_nonradiative_capture_eV": 0.85, "emission_peak_if_radiative_eV": 1.68, "emission_width_at_300_K_eV": 0.64}}, "bader_charges": {"method": "Bader's partition of r²SCAN's density in our DFT code, on VASP's structures and spins, in units of e. They are usually much smaller than formal charges.", "by_the_cell's_charge": {"+2": {"guest": 2.21, "atom_that_it_replaces": 2.03, "nearest_neighbours": [{"element": "O", "count": 6, "mean_charge": -1.18, "in_the_perfect_crystal": -1.33}]}, "+1": {"guest": 2.1, "atom_that_it_replaces": 2.03, "nearest_neighbours": [{"element": "O", "count": 6, "mean_charge": -1.25, "in_the_perfect_crystal": -1.33}]}, "0": {"guest": 1.89, "atom_that_it_replaces": 2.03, "nearest_neighbours": [{"element": "O", "count": 6, "mean_charge": -1.31, "in_the_perfect_crystal": -1.33}]}}}, "second_code": {"method": "Our DFT code repeated the stable states in r²SCAN as single points on VASP's structures and spins, with its own PAW files and its own energies of the elements. It then searched each for a lower electronic state, with the spin free and the atoms held. The structures, the band edges, any change in a larger supercell and any hydrogen-like estimate are taken from the first calculation, so those aren't checked.", "levels_above_valence_band": {"(+2/+1)": {"VASP_eV": 0.59, "dft_eV": 0.59, "difference_as_percent_of_the_gap": -0.1}, "(+1/0)": {"VASP_eV": 1.68, "dft_eV": 1.66, "difference_as_percent_of_the_gap": -0.6}}, "formation_energy_from_the_elements_in_mid_gap": {"VASP_eV": -0.9, "dft_eV": -0.88, "difference_as_percent": 2.3}, "search_by_charge": {"+2": "It found no state more than 0.05 eV lower.", "+1": "It found no state more than 0.05 eV lower.", "0": "It found no state more than 0.05 eV lower."}}}, "HSE06": {"method": {"name": "HSE06 supercell at one k-point, with the atoms relaxed from where r²SCAN left them after a search in PBEsol, and also from where the other hybrid did, and corrected for its size, with r²SCAN's changes of energy in a larger supercell of 160 atoms", "program": "Our DFT code, after the semilocal runs in VASP 6.6.1, with our own scripts for the search, the relaxations and the size correction", "known_error": "As it's run here, against 45 measured levels of 3d metals on a site (19 in Si or Ge), this method was 0.18 eV off on average, or 16% of the gap (101% at worst), where guessing mid-gap is 24% off. Any that it didn't find in the gap (7) count as at its edge. That missed our pass mark, since it often mistook the change from one guest to another. As it's run here, 30 levels of 3d metals were 0.18 eV from measured ones on average, or 21% of their mean depth. Any that it didn't find in the gap (5) count as at its edge. The tests of the method as it's run here weren't blind: the calculation, and our rules for which values count, were refined after results on those cases had been seen, though nothing was fitted to them."}, "values": {"host_band_gap_eV": 4.21, "stable_charges": [1, 0], "transition_levels": [{"charges": "+1/0", "above_valence_band_eV": 1.21, "below_conduction_band_eV": 3.0}], "capture_of_a_carrier": {"charge_before": 1, "captures": "electron", "zero_phonon_line_eV": 3.0, "relaxation_energy_eV": 0.98, "mean_phonon_energy_meV": 86, "huang_rhys_factor": 11.5, "classical_barrier_to_nonradiative_capture_eV": 1.03, "emission_peak_if_radiative_eV": 2.01, "emission_width_at_300_K_eV": 0.71}}}, "DD-RSH-CAM": {"method": {"name": "DD-RSH-CAM supercell at one k-point, with the atoms relaxed from where r²SCAN left them after a search in PBEsol, and also from where the other hybrid did, and corrected for its size, with r²SCAN's changes of energy in a larger supercell of 160 atoms", "program": "Our DFT code, after the semilocal runs in VASP 6.6.1, with our own scripts for the search, the relaxations and the size correction", "known_error": "As it's run here, against 42 measured levels of 3d metals on a site (19 in Si or Ge), this method was 0.23 eV off on average, or 19% of the gap (89% at worst), where guessing mid-gap is 24% off. Any that it didn't find in the gap (7) count as at its edge. That missed our pass mark, since it often mistook the change from one guest to another. It gave no value for 3 more. As it's run here, 27 levels of 3d metals were 0.44 eV from measured ones on average, or 51% of their mean depth. We count that as a miss. Any that it didn't find in the gap (7) count as at its edge. It gave no value for 3 more, which may be the harder ones. The tests of the method as it's run here weren't blind: the calculation, and our rules for which values count, were refined after results on those cases had been seen, though nothing was fitted to them."}, "values": {"host_band_gap_eV": 5.72, "stable_charges": [2, 1, 0], "further_charges_may_be_stable": true, "transition_levels": [{"charges": "+2/+1", "above_valence_band_eV": 1.3, "below_conduction_band_eV": 4.42}, {"charges": "+1/0", "above_valence_band_eV": 1.43, "below_conduction_band_eV": 4.3}], "capture_of_a_carrier": {"charge_before": 1, "captures": "electron", "zero_phonon_line_eV": 4.3, "relaxation_energy_eV": 1.15, "mean_phonon_energy_meV": 90, "huang_rhys_factor": 12.8, "classical_barrier_to_nonradiative_capture_eV": 2.16, "emission_peak_if_radiative_eV": 3.15, "emission_width_at_300_K_eV": 0.78}}}}, "agreement": "The functionals r²SCAN, HSE06 and DD-RSH-CAM agree that this defect can turn positive (a donor level), but not on its charges: in r²SCAN and DD-RSH-CAM it is stable at a charge of +2, +1 and 0; in HSE06 at +1 and 0. A level counts here however deep it is, and needn't dope the crystal. Further charges may be stable in r²SCAN and DD-RSH-CAM. Of the levels that can be compared, (+1/0) differs most: r²SCAN, HSE06 and DD-RSH-CAM put it 40%, 29% and 25% of the way up their gaps, and differ by 15% of the gap. These results aren't independent: the hybrids start from r²SCAN's structures and spins, or from each other's, and try no other charge, and r²SCAN takes HSE06's band edges. At a charge of +3 their spins differ, with a net moment of 0 μB in r²SCAN, 2 μB in HSE06 and 2 μB in DD-RSH-CAM.", "formation_energy_from_the_elements_in_mid_gap": {"about": "The guest comes from its element at 0 K, and any atom that it replaces returns to its own, so no compound limits their chemical potentials. The Fermi level is in the middle of HSE06's gap, and each method has its own lowest charge there. The elements have r²SCAN's structures and magnetic orders in each method, but for weak moments and moves worth under 0.05 eV, and any change that r²SCAN found in a larger supercell is added in each. Unless it's noted otherwise, the r²SCAN and rev-vdW-DF2 values are VASP's, shifted by our DFT code's difference from it on single points in r²SCAN. The HSE06 value comes from the same code and supercells as its levels, with no dispersion forces. The rev-vdW-DF2 value comes from single points in VASP on r²SCAN's structures and spins, at each charge within 0.5 eV of the lowest in r²SCAN. HSE06's and rev-vdW-DF2's formation energies haven't been checked against measurements. The charge in mid-gap is 0 in r²SCAN, 0 in HSE06, +1 in rev-vdW-DF2. HSE06's value rests on elemental Cr, and a hybrid is poorly suited to a magnetic metal.", "r²SCAN": {"program": "VASP, shifted towards our DFT code", "charge": 0, "energy_eV": -0.88}, "HSE06": {"program": "our DFT code", "charge": 0, "energy_eV": -1.11, "by_charge_with_fermi_level_at_valence_band_top_eV": {"+1": -2.31, "0": -1.11}}, "rev-vdW-DF2": {"program": "VASP, shifted towards our DFT code", "charge": 1, "energy_eV": -0.37}, "agreement": {"on_the_sign": "they agree", "spread_eV": 0.74, "spread_as_percent_of_the_mean_size": 94}}, "explaining_quantities": {"about": "These are for the first supercell, and the charges that came out stable, except those whose energy is only an estimate. Each functional relaxes from the last one's structure, and stops once it's predicted to gain under 8 meV more (16 in r²SCAN, after its first step), so distances may be a few hundredths of an Å off its own minimum, or still the last one's. One k-point can split bonds that should be equal, by as much as 6% for a soft centre in a narrow gap, and so a splitting of that size doesn't show a real distortion. A guest's move off its site may be false too. Orbitals are Kohn–Sham ones at the supercell's one k-point, which misses the band edges, and count from that functional's own valence-band top with no correction for the cell's charge, so they aren't transition levels. The nearest atoms needn't all be bonded.", "host_band_edges_on_r²SCAN's_structure_with_the_mean_potentials_aligned": {"r²SCAN": {"valence_band_top_eV": 0.0, "conduction_band_bottom_eV": 3.0}, "HSE06": {"valence_band_top_eV": -0.86, "conduction_band_bottom_eV": 3.34}}, "host_static_permittivity_in_r²SCAN_principal_values": [10.1, 10.5, 12.4], "r²SCAN": {"moments_and_shares": "within VASP's atomic spheres", "nearest_atoms_of_the_replaced_atom_Å": {"O": [1.94, 1.95, 1.95, 2.01, 2.07, 2.07]}, "by_charge": {"+2": {"nearest_atoms_Å": {"O": [1.8, 1.81, 1.82, 1.91, 2.03, 2.04]}, "guest_off_its_site_Å": 0.04, "largest_move_of_a_host_atom_Å": 0.15, "the_cell's_moment_μB": 1, "moment_on_the_guest_μB": 1.27, "highest_filled_orbital": {"eV": -0.11, "percent_on_the_guest": 0}, "lowest_empty_orbital": {"eV": 0.29, "percent_on_the_guest": 64}}, "+1": {"nearest_atoms_Å": {"O": [1.85, 1.87, 1.88, 1.97, 2.03, 2.03]}, "guest_off_its_site_Å": 0.03, "largest_move_of_a_host_atom_Å": 0.09, "the_cell's_moment_μB": 2, "moment_on_the_guest_μB": 1.93, "highest_filled_orbital": {"eV": 0.16, "percent_on_the_guest": 57}, "lowest_empty_orbital": {"eV": 0.95, "percent_on_the_guest": 71}}, "0": {"nearest_atoms_Å": {"O": [1.96, 1.96, 1.96, 2.0, 2.04, 2.04]}, "guest_off_its_site_Å": 0.05, "largest_move_of_a_host_atom_Å": 0.02, "the_cell's_moment_μB": 3, "moment_on_the_guest_μB": 2.65, "highest_filled_orbital": {"eV": 1.16, "percent_on_the_guest": 74}, "lowest_empty_orbital": {"eV": 3.91, "percent_on_the_guest": 2}}}}, "HSE06": {"moments_and_shares": "Hirshfeld's and Voronoi's, in our DFT code", "nearest_atoms_of_the_replaced_atom_Å": {"O": [1.94, 1.94, 1.94, 2.01, 2.08, 2.08]}, "by_charge": {"+1": {"nearest_atoms_Å": {"O": [1.84, 1.86, 1.87, 1.96, 2.02, 2.02]}, "guest_off_its_site_Å": 0.03, "largest_move_of_a_host_atom_Å": 0.1, "the_cell's_moment_μB": 2, "moment_on_the_guest_μB": 1.93, "highest_filled_orbital": {"eV": -0.08, "percent_on_the_guest": 0}, "lowest_empty_orbital": {"eV": 2.42, "percent_on_the_guest": 71}}, "0": {"nearest_atoms_Å": {"O": [1.96, 1.96, 1.96, 2.0, 2.04, 2.04]}, "guest_off_its_site_Å": 0.05, "largest_move_of_a_host_atom_Å": 0.02, "the_cell's_moment_μB": 3, "moment_on_the_guest_μB": 2.77, "highest_filled_orbital": {"eV": 0.61, "percent_on_the_guest": 53}, "lowest_empty_orbital": {"eV": 5.13, "percent_on_the_guest": 1}}}}, "DD-RSH-CAM": {"moments_and_shares": "Hirshfeld's and Voronoi's, in our DFT code", "nearest_atoms_of_the_replaced_atom_Å": {"O": [1.94, 1.94, 1.94, 2.01, 2.08, 2.08]}, "by_charge": {"+3": {"is_settled": false, "nearest_atoms_Å": {"O": [1.78, 1.85, 1.89, 1.93, 2.02, 2.05]}, "guest_off_its_site_Å": 0.13, "largest_move_of_a_host_atom_Å": 0.28, "the_cell's_moment_μB": 2, "moment_on_the_guest_μB": 2.01, "highest_filled_orbital": {"eV": -0.13, "percent_on_the_guest": 0}, "lowest_empty_orbital": {"eV": 3.89, "percent_on_the_guest": 3}}, "+2": {"nearest_atoms_Å": {"O": [1.94, 1.95, 1.98, 1.98, 1.99, 1.99]}, "guest_off_its_site_Å": 0.1, "largest_move_of_a_host_atom_Å": 0.24, "the_cell's_moment_μB": 1, "moment_on_the_guest_μB": 2.74, "highest_filled_orbital": {"eV": -0.12, "percent_on_the_guest": 1}, "lowest_empty_orbital": {"eV": 3.78, "percent_on_the_guest": 4}}, "+1": {"nearest_atoms_Å": {"O": [1.83, 1.85, 1.86, 1.94, 2.02, 2.02]}, "guest_off_its_site_Å": 0.02, "largest_move_of_a_host_atom_Å": 0.1, "the_cell's_moment_μB": 2, "moment_on_the_guest_μB": 1.96, "highest_filled_orbital": {"eV": -0.08, "percent_on_the_guest": 0}, "lowest_empty_orbital": {"eV": 4.41, "percent_on_the_guest": 75}}, "0": {"nearest_atoms_Å": {"O": [1.96, 1.96, 1.96, 2.0, 2.05, 2.05]}, "guest_off_its_site_Å": 0.05, "largest_move_of_a_host_atom_Å": 0.01, "the_cell's_moment_μB": 3, "moment_on_the_guest_μB": 2.81, "highest_filled_orbital": {"eV": 0.02, "percent_on_the_guest": 8}, "lowest_empty_orbital": {"eV": 6.69, "percent_on_the_guest": 1}}}}}, "structure": {"host": {"relaxed_in": "r²SCAN", "relaxed_by": "our DFT code", "cell": {"a": 12.256, "b": 3.04, "c": 5.809, "beta": 103.81}, "sites": [["Ga", "4i", 0.0905, 0, 0.2948], ["Ga", "4i", 0.3413, 0, 0.1856], ["O", "4i", 0.1642, 0, 0.6091], ["O", "4i", 0.1733, 0, 0.0635], ["O", "4i", 0.4963, 0, 0.7562]], "starting_structure": "a measured one from the Crystallography Open Database"}, "defect_in_r²SCAN": {"supercell_vectors_Å": [[7.517, 1.52, -5.638], [-6.128, 7.599, -0.002], [4.74, 7.599, 5.643]], "the_16_nearest_atoms_from_the_guest_by_charge_Å": {"+2": [["O", -0.29, -1.4, 1.1], ["O", -0.29, 1.4, 1.1], ["O", 1.8, 0.0, 0.22], ["O", -1.8, 0.0, -0.63], ["O", 0.16, 1.48, -1.38], ["O", 0.16, -1.48, -1.39], ["Ga", -0.01, -3.08, -0.09], ["Ga", -0.01, 3.09, -0.07], ["Ga", -1.73, 1.54, -2.15], ["Ga", -1.73, -1.54, -2.15], ["Ga", -3.27, 0.0, 0.6], ["Ga", 2.9, 1.55, 0.56], ["Ga", 0.12, -1.51, 2.97], ["Ga", 0.11, 1.51, 2.97], ["Ga", 2.91, -1.55, 0.57], ["O", 1.11, 0.0, 3.15]], "+1": [["O", 1.83, 0.0, 0.29], ["O", -0.34, -1.44, 1.15], ["O", -0.34, 1.45, 1.15], ["O", -1.86, 0.0, -0.66], ["O", 0.15, 1.49, -1.37], ["O", 0.15, -1.49, -1.37], ["Ga", -0.03, -3.06, -0.02], ["Ga", -0.03, 3.06, -0.01], ["Ga", -1.75, 1.53, -2.1], ["Ga", -1.75, -1.53, -2.1], ["Ga", -3.26, 0.01, 0.62], ["Ga", 2.88, 1.54, 0.61], ["Ga", 2.89, -1.53, 0.61], ["Ga", 0.1, -1.51, 2.96], ["Ga", 0.09, 1.52, 2.96], ["O", 1.1, 0.0, 3.21]], "0": [["O", 1.92, 0.0, 0.4], ["O", -0.35, 1.51, 1.2], ["O", -0.35, -1.51, 1.2], ["O", -1.9, 0.0, -0.64], ["O", 0.17, -1.52, -1.35], ["O", 0.17, 1.52, -1.35], ["Ga", 0.0, -3.04, 0.05], ["Ga", 0.0, 3.04, 0.05], ["Ga", -1.72, 1.52, -2.04], ["Ga", -1.73, -1.53, -2.04], ["Ga", -3.22, 0.0, 0.67], ["Ga", 0.11, 1.51, 2.98], ["Ga", 0.12, -1.52, 2.98], ["Ga", 2.91, -1.52, 0.68], ["Ga", 2.9, 1.52, 0.67], ["Ga", 1.5, 1.52, -2.66]]}}}, "notes": {"on all the methods": ["Charges from +3 to −1 were calculated, in a supercell of 80 atoms whose images lie 9.5 Å apart. There, at one mean-value k-point, away from Γ, VASP relaxed 109 defect structures with PBEsol, and then, with r²SCAN, the best at each charge that the defect held. A relaxation stops, often at its first step in the second functional, once it is predicted to gain under 4 meV more in the first or 8 meV in the second (16 after its first step), and that gain is counted. One that runs out of steps may have up to 50 meV left. The size correction (after Kumagai and Oba) uses a static permittivity of 10.1 to 12.5 by axis. Of the structures in PBEsol, 16 began from random distortions on the reported site, at charges of +3, +2, +1 and 0. Where PBEsol left other forms near the best there, the lowest few were relaxed in r²SCAN too. That stage found no clearly lower state that is counted. Each of two sites of Ga had its own search through the charges. The numbers here are for the site Ga2, on which the defect costs least in r²SCAN, to within 0.05 eV, at a charge of 0.", "The levels on the other site are only for information, and are from r²SCAN's energies in the first supercell, counted from HSE06's valence-band top. On Ga1 it costs 0.61 eV more in mid-gap, and has (+3/+2) at 0.77 eV; (+2/+1) at 1.50 eV; (+1/0) at 3.10 eV.", "Only the nearest neighbours are listed, so longer bonds may be left out.", "An element's sites are numbered in the order in which the structure lists them.", "Every value leaves out spin–orbit coupling, which in r²SCAN hardly changes the host's gap.", "The host was relaxed with its symmetry kept. On a coarser k-mesh that both codes took, VASP's gap with the supercell's PAW files differs from our DFT code's in HSE06 by −0.022 eV (−0.5%), and in DD-RSH-CAM by −0.020 eV (−0.4%).", "DD-RSH-CAM's share of exact exchange comes from the electronic permittivity in r²SCAN, and wasn't made self-consistent. Fitted to the screening in the random-phase approximation on r²SCAN's bands, its inverse range is 1.48 Å⁻¹.", "The search can still miss a lower structure. In 91 settled defects of a random sample, twelve further random starting structures at each charge that they held lowered the least energy at some Fermi level by over 0.1 eV in 11, in r²SCAN's first supercell. The median of those falls was 0.4 eV (17% of the gap), and the largest 1.9 eV. Counting unstable charges too, 27 of 424 states fell by over 0.1 eV. This record's values include no such further random structures.", "To scale any error here, 0.1 eV is 2.4% of this crystal's gap in HSE06. The tests and other runs of ours that the methods' notes cite mostly used earlier builds of the programs."], "on r²SCAN": ["At a charge of −1, HSE06's search found another spin lower, by up to 2.12 eV. That may not have been run or counted in r²SCAN, so its energy there may be too high, and a level wrong or missing.", "Aligned by the mean electrostatic potential, HSE06's valence-band top lies 0.86 eV below r²SCAN's, and its conduction-band bottom 0.34 eV above r²SCAN's, whose gap is 3.00 eV with the supercell's settings. Unless it is said below, a deep level stays put while those edges move, so its depth changes by that edge's shift.", "With r²SCAN, VASP also relaxed the states that are stable or nearly so in a larger supercell, of 160 atoms whose images lie 12.2 Å apart, and corrected them likewise. That changed their energies by −0.06 eV at +3, −0.04 eV at +2, −0.02 eV at +1 and −0.01 eV at 0. The results include those changes, while the structures and the relaxation that follows a capture are the first cell's. Any other charge takes the change of the nearest one that was repeated. Counting from the valence-band top, the first cell alone gave (+2/+1) at 0.57 eV; (+1/0) at 1.67 eV.", "At a charge of +2, with one unpaired electron and 75% of the atoms' spin on one Cr, it has 6 O at 1.80 to 2.04 Å, where Ga had 6 O at 1.94 to 2.08 Å. At a charge of +1, with two unpaired electrons and 90% of the atoms' spin on one Cr, it has 6 O at 1.85 to 2.03 Å, where Ga had 6 O at 1.94 to 2.08 Å. At a charge of 0, with three unpaired electrons and 96% of the atoms' spin on one Cr, it has 6 O at 1.96 to 2.04 Å, where Ga had 6 O at 1.94 to 2.08 Å.", "At a charge of +1 the defect can capture an electron from the conduction-band bottom, which frees 2.51 eV. The atoms then move, by 1.1 amu^½ Å in mass-weighted distance, and give 0.83 eV to phonons, so the emission peaks at 1.68 eV. Of that relaxation, 0.36 eV is the correction for the cell's size, mostly for the ions' polarisation beyond it. The motion and its forces are only those within the cell. By the forces that set off that motion, the phonons' mean energy is 82 meV, and so the Huang–Rhys factor is 10. That makes the band 0.61 eV wide at half its height in the cold, and 0.64 eV at 300 K. The two states' parabolas cross 0.85 eV up, which is the classical barrier to capture without light. Any error in HSE06's gap passes into these energies. Stiff modes rule the phonons' mean energy, so the Huang–Rhys factor is a lower bound. This isn't the light of a transition within Cr's own d or f shells, which wasn't calculated. In our tests of an earlier version of this method in GaN, emission peaks were 0.15 to 0.9 eV too low, or 4 to 26% of its gap.", "At a charge of +1 and −1 at least one starting structure didn't settle, or moved atoms too far out for this cell, and is left out. Where Cr has a partly filled d or f shell, its levels are less sure, since r²SCAN misplaces such a shell. At a charge of +3 a state with two unpaired electrons lay lowest in PBEsol, but had some of its charge in a band. So the one that was kept, with no unpaired electrons, may be an excited state, and that charge more stable than it seems.", "No formation energy is given at a charge of −1, where the spin that lay lowest in PBEsol had some of its charge in a band, so that the one that was kept may be an excited state.", "O₂ is taken as no richer than at 1000 K and 1 bar, and all else is at 0 K. With the Fermi level less than 1.65 eV above the valence-band top its energy is below zero, so it would form until it had pushed the Fermi level back.", "At a charge of +3, where it isn't stable, the last carriers may be the band's own, which only so small a cell holds near the defect. The size correction reaches 1.8 eV in the first supercell, so the energy at a charge of +3 is less sure. The level (+2/+1) lies inside r²SCAN's own valence band, and would leave the gap if it moved with that edge to HSE06's. By this method, the last hole at a charge of +2 is bound hardly more deeply, if at all, than one that traps itself in the perfect crystal, which gains 0.68 eV with its self-interaction avoided. So it may belong or pass to the host, and that charge may not be stable. HSE06 often makes so wide a gap too narrow, by a few tenths of an eV or, in the widest, by over 2 eV, so levels may lie further from one edge or both than is given, and one just inside the true gap may be missed. The edges' error also passes into the formation energies of charged states, and of those with a shallow or localised carrier.", "The chemical potentials rest on energies at 0 K in r²SCAN, by our DFT code, of the elements, the host and any competing phases, each relaxed within its symmetry and searched for lower magnetic states in small cells. Those phases were picked from lists of known and predicted crystals by earlier calculations and learned potentials' estimates, so one may have been missed. Unmeasured cells that seem to be only the host with a little of the guest weren't counted.", "The formation energy depends only on the difference between the two chemical potentials, and other pairs may give the same."], "on HSE06": ["Our DFT code then relaxed the perfect cell and nine of the defect's structures in HSE06, on the same lattice. The perfect cell's atoms moved by up to 0.02 Å, which gained 0.03 eV, and the defect's structures were given the same moves beforehand. The valence-band top and the gap of 4.21 eV are HSE06's by our DFT code for the crystal's own cell, whose atoms were relaxed likewise, but on a k-mesh and with its symmetry kept. That widened the gap by 0.01 eV.", "At each structure's end our DFT code searched for a lower electronic state, with the net spin free. The atoms were held in that search, so it can miss a state that is lower only once they have moved. At a charge of −1 the state that counts is that search's, with four unpaired electrons, and lies 2.12 eV below the state with no net spin from which the search began, which is part of its gain on relaxing.", "At a charge of +3 the defect was also relaxed from the structure and spin that it has in DD-RSH-CAM, which gave no clearly lower state that it holds tightly. At a charge of +2 the defect was also relaxed from the structure and spin that it has in DD-RSH-CAM, which gave no clearly lower state that it holds tightly.", "With r²SCAN, VASP also relaxed the states that are stable or nearly so in a larger supercell, of 160 atoms whose images lie 12.2 Å apart, and corrected them likewise. That changed their energies by −0.06 eV at +3, −0.04 eV at +2, −0.02 eV at +1 and −0.01 eV at 0. HSE06 wasn't run in that cell, and its energies at those charges are given the same changes. Any other charge takes the change of the nearest one that was repeated.", "As the Fermi level rises through the gap, the defect's charge goes from +1 to 0. (+1/0) lies 1.21 eV above the valence-band top and 3.00 eV below the conduction-band bottom. No negative state was found to be stable in the gap.", "Counting from the valence-band top, the study from r²SCAN's energies, in HSE06's gap of 4.20 eV on r²SCAN's structure, has (+2/+1) at 0.59 eV; (+1/0) at 1.68 eV.", "At a charge of +1, with two unpaired electrons and 93% of the atoms' spin on one Cr, it has 6 O at 1.84 to 2.02 Å, where Ga had 6 O at 1.94 to 2.08 Å. At a charge of 0, with three unpaired electrons and 92% of the atoms' spin on one Cr, it has 6 O at 1.96 to 2.04 Å, where Ga had 6 O at 1.94 to 2.08 Å.", "The defect's own relaxation in HSE06 gained 0.46 eV at +3, 0.06 eV at +2, 0.02 eV at +1, 0.01 eV at 0 and 2.26 eV at −1.", "At a charge of +1 the defect can capture an electron from the conduction-band bottom, which frees 3.00 eV. The atoms then move, by 1.2 amu^½ Å in mass-weighted distance, and give 0.98 eV to phonons, so the emission peaks at 2.01 eV. Of that relaxation, 0.36 eV is the correction for the cell's size, mostly for the ions' polarisation beyond it. The motion and its forces are only those within the cell. By the forces that set off that motion, the phonons' mean energy is 86 meV, and so the Huang–Rhys factor is 11. That makes the band 0.68 eV wide at half its height in the cold, and 0.71 eV at 300 K. The two states' parabolas cross 1.0 eV up, which is the classical barrier to capture without light. Any error in HSE06's gap passes into these energies. Stiff modes rule the phonons' mean energy, so the Huang–Rhys factor is a lower bound. This isn't the light of a transition within Cr's own d or f shells, which wasn't calculated. This hybrid's light, as it's calculated here, wasn't checked against measurement.", "At a charge of +1 and −1 at least one starting structure didn't settle, or moved atoms too far out for this cell, and is left out. Where Cr has a partly filled d or f shell, its levels are less sure, since its starting structures and spins come from semilocal functionals, and a hybrid too can misplace such a shell.", "HSE06 often makes so wide a gap too narrow, by a few tenths of an eV or, in the widest, by over 2 eV, so levels may lie further from one edge or both than is given, and one just inside the true gap may be missed."], "on DD-RSH-CAM": ["Our DFT code then relaxed the perfect cell and nine of the defect's structures in DD-RSH-CAM, on the same lattice. The perfect cell's atoms moved by up to 0.06 Å, which gained 0.18 eV, and the defect's structures were given the same moves beforehand. The valence-band top and the gap of 5.72 eV are DD-RSH-CAM's by our DFT code for the crystal's own cell, whose atoms were relaxed likewise, but on a k-mesh and with its symmetry kept. That widened the gap by 0.04 eV. DD-RSH-CAM's share of exact exchange falls from 100% at short range to 26% at long range, which is the inverse of the crystal's electronic permittivity, and is half way between at 0.3 Å.", "At a charge of +3 the last holes include some on the host's atoms, up to 4.6 Å from the guest. Their level of 0.57 eV is hardly deeper, if at all, than that of a hole in the perfect crystal, which we estimate at 1.39 eV. So that charge isn't counted. Whether a charge more positive than +2 is stable isn't known.", "At each structure's end our DFT code searched for a lower electronic state, with the net spin free. The atoms were held in that search, so it can miss a state that is lower only once they have moved. At a charge of −1 the state that counts is that search's, with four unpaired electrons, and lies 2.62 eV below the state with no net spin from which the search began, which is part of its gain on relaxing.", "At a charge of +3 the defect was also relaxed from the structure and spin that it has in HSE06, which gave the state that counts, whose gain on relaxing is from there. At a charge of +2 the defect was also relaxed from the structure and spin that it has in HSE06, which gave no clearly lower state that it holds tightly.", "With r²SCAN, VASP also relaxed the states that are stable or nearly so in a larger supercell, of 160 atoms whose images lie 12.2 Å apart, and corrected them likewise. That changed their energies by −0.06 eV at +3, −0.04 eV at +2, −0.02 eV at +1 and −0.01 eV at 0. DD-RSH-CAM wasn't run in that cell, and its energies at those charges are given the same changes. Any other charge takes the change of the nearest one that was repeated.", "As the Fermi level rises through the gap, the defect's charge seems to go from +3 to +2, then +1, then 0. (+3/+2) isn't settled, and came out 0.57 eV above the valence-band top and 5.16 eV below the conduction-band bottom. (+2/+1) lies 1.30 eV above the valence-band top and 4.42 eV below the conduction-band bottom. (+1/0) lies 1.43 eV above the valence-band top and 4.30 eV below the conduction-band bottom. No negative state was found to be stable in the gap (though the crossing (0/−1) lies only 0.38 eV inside the conduction band).", "Counting from the valence-band top, the study from r²SCAN's energies, in HSE06's gap of 4.2 eV, has (+2/+1) at 0.59 eV; (+1/0) at 1.68 eV. That puts (+2/+1) 3.60 eV and (+1/0) 2.51 eV below HSE06's conduction-band bottom.", "At a charge of +3, with two unpaired electrons and 70% of the atoms' spin on one Cr and one O, it has 6 O at 1.78 to 2.05 Å, where Ga had 6 O at 1.93 to 2.08 Å. At a charge of +2, with one unpaired electron and 59% of the atoms' spin on one Cr, it has 6 O at 1.94 to 1.99 Å, where Ga had 6 O at 1.93 to 2.08 Å. At a charge of +1, with two unpaired electrons and 94% of the atoms' spin on one Cr, it has 6 O at 1.83 to 2.02 Å, where Ga had 6 O at 1.93 to 2.08 Å. At a charge of 0, with three unpaired electrons and 94% of the atoms' spin on one Cr, it has 6 O at 1.96 to 2.05 Å, where Ga had 6 O at 1.93 to 2.08 Å.", "The defect's own relaxation in DD-RSH-CAM gained 0.85 eV at +3, 1.15 eV at +2, 0.03 eV at +1, 0.01 eV at 0 and 2.91 eV at −1.", "At a charge of +1 the defect can capture an electron from the conduction-band bottom, which frees 4.30 eV. The atoms then move, by 1.2 amu^½ Å in mass-weighted distance, and give 1.15 eV to phonons, so the emission peaks at 3.15 eV. Of that relaxation, 0.38 eV is the correction for the cell's size, mostly for the ions' polarisation beyond it. The motion and its forces are only those within the cell. By the forces that set off that motion, the phonons' mean energy is 90 meV, and so the Huang–Rhys factor is 13. That makes the band 0.76 eV wide at half its height in the cold, and 0.78 eV at 300 K. The two states' parabolas cross 2.2 eV up, which is the classical barrier to capture without light. Any error in DD-RSH-CAM's gap passes into these energies. Stiff modes rule the phonons' mean energy, so the Huang–Rhys factor is a lower bound. This isn't the light of a transition within Cr's own d or f shells, which wasn't calculated. This hybrid's light, as it's calculated here, wasn't checked against measurement.", "At a charge of +1 and −1 at least one starting structure didn't settle, or moved atoms too far out for this cell, and is left out. Where Cr has a partly filled d or f shell, its levels are less sure, since its starting structures and spins come from semilocal functionals, and a hybrid too can misplace such a shell.", "The charge +1 is stable by only 0.06 eV, which is within this method's error, so it may not be stable at all. In the study in r²SCAN, the last hole at a charge of +2 is bound hardly more deeply, if at all, than one that traps itself in the perfect crystal, which gains 0.68 eV with its self-interaction avoided. So it may belong or pass to the host, and that charge may not be stable. In our tests on oxides of Zn, Cd or main-group metals, DD-RSH-CAM's gap was usually wider than the measured one, in nine of them by 0.7 eV on average. So this gap may be too wide, and levels may lie nearer one edge or both than is given.", "The search can miss holes that are trapped on separate anions, and the hybrid was given a further start for them only where its notes say so, on one choice of atoms. So a state with several holes may lie lower than any here, by some tenths of an eV or more, which would move or add levels on the valence band's side."]}, "run_times": ["HSE06 single point, with a search for lower states, in our DFT code (80 atoms): 228 s on 8 vCPUs (AMD EPYC).", "HSE06 relaxation, with a search for lower states, in our DFT code (80 atoms): 163 s on 8 vCPUs (AMD EPYC).", "HSE06 band edges of the host in our DFT code (10 atoms): 18 s on 16 vCPUs (AMD EPYC).", "HSE06 relaxation of the host's own cell in our DFT code (10 atoms): 97 s on 8 vCPUs (Intel Xeon).", "HSE06 band edges of the host in our DFT code (10 atoms): 29 s on 8 vCPUs (AMD EPYC).", "HSE06 relaxation, with a search for lower states, in our DFT code, 9 runs (80 atoms): 20 to 55 s each on one H200.", "DD-RSH-CAM single point, with a search for lower states, in our DFT code (80 atoms): 378 s on 8 vCPUs (AMD EPYC).", "DD-RSH-CAM relaxation, with a search for lower states, in our DFT code (80 atoms): 300 s on 8 vCPUs (AMD EPYC).", "DD-RSH-CAM band edges of the host in our DFT code (10 atoms): 24 s on 16 vCPUs (AMD EPYC).", "DD-RSH-CAM relaxation of the host's own cell in our DFT code (10 atoms): 240 s on 8 vCPUs (Intel Xeon).", "DD-RSH-CAM band edges of the host in our DFT code (10 atoms): 210 s on 8 vCPUs (Intel Xeon).", "DD-RSH-CAM relaxation, with a search for lower states, in our DFT code, 6 runs (80 atoms): 70 to 132 s each on one H200.", "DD-RSH-CAM relaxation, with a search for lower states, in our DFT code, 3 runs (80 atoms): 35 to 51 s each on one H100.", "HSE06 single point, with a search for lower states, in our DFT code (80 atoms): 26 s on one H200.", "DD-RSH-CAM single point, with a search for lower states, in our DFT code (80 atoms): 30 s on one H200.", "HSE06 single point of a reference in our DFT code, 2 runs (2 to 4 atoms): 29 to 37 s each on 8 vCPUs (AMD EPYC).", "r²SCAN single point, with a search for lower states, in our DFT code, 4 runs (80 atoms): 55 to 146 s each on 8 vCPUs (AMD EPYC, Intel Xeon).", "r²SCAN single point of a reference in our DFT code, 2 runs (2 to 4 atoms): 4 to 8 s each on 8 vCPUs (AMD EPYC)."]}